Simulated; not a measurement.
{"formula": "Ag3AuTe2", "space_group": "I4_132", "property": "effective masses", "method": {"name": "r²SCAN without spin–orbit coupling or phonons, as the bare bands' conductivity masses, averaged over each edge's carriers at 300 K", "program": "The DFT code and BoltzTraP2 26.3.1"}, "notes": ["The distance to the next band is the least at one k-point, among the states within 0.1 eV of the edge.", "Spin–orbit coupling on its heavy atoms can change the masses markedly.", "The remaining notes are on the crystal's structure and ground state.", "The ground state's band edges weren't searched for again with spin–orbit coupling, so its gap with that may be too wide. The ground state's two gaps alone don't show whether spin–orbit coupling has inverted the bands.", "r²SCAN puts Cu's and Ag's filled d levels too high, so such a compound's gap is typically 0.6 to 1.1 eV too narrow, and can close."], "caution": "Some of these results are doubtful; see the notes after them.", "structure": {"cell": {"a": 10.468}, "sites": [["Ag", "24f", 0.3569, 0, 0.25], ["Au", "8a", 0.125, 0.125, 0.125], ["Te", "16e", 0.2705, 0.2705, 0.2705]], "relaxed_in": "r²SCAN", "starting_structure": "a measured one from the Crystallography Open Database"}, "values": {"electron_mass_mₑ": 0.3, "electron_density_of_states_mass_mₑ": 0.53, "effective_density_of_conduction_states_at_300_K_per_cm3": 9.7e+18, "conduction_bottom_at": "Γ", "distance_to_the_next_conduction_band_eV": 0.0, "hole_mass_mₑ": 0.75, "hole_density_of_states_mass_mₑ": 5.6, "effective_density_of_valence_states_at_300_K_per_cm3": 3.3e+20, "valence_top_at": "N", "distance_to_the_next_valence_band_eV": 0.0}, "ground_state": {"method": "r²SCAN", "program": "dft", "energy_above_hull_meV_per_atom": 1, "magnetic_order": "none"}, "notes_on_the_results": {"notes": ["Two bands meet at the conduction bottom.", "The gap of these bands, 0.31 eV, is well under HSE06's with spin–orbit coupling, 0.53, so a light band's mass is probably too light.", "The remaining notes are on the crystal's structure and ground state.", "Learned potentials relaxed some other structures of this formula and put them higher, and DFT didn't calculate them, so one may still be lower."], "on_the_method": {"known_error": "These bands' gap is far from HSE06's, which our tests don't cover, and a light band's mass can then be off by a factor of two or more."}}, "run_times": {"this_property": ["r²SCAN single point with band energies, 6 runs (24 atoms, 4×4×4 k-mesh): from 17 s (bands at 10 k-points) to 3.4 min (bands at 320 k-points) on 16 vCPUs (AMD EPYC), summing to 12 min.", "BoltzTraP2, band interpolation and Boltzmann transport (24 atoms, 7 bands, 485 irreducible k-points): 9 s on 4 vCPUs (AMD EPYC).", "Together these used 3.2 vCPU-hours."]}}